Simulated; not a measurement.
{"material": "amorphous SiO₂/largely crystalline HfO₂ with an oxide layer of 75% Sr and 25% Li", "family": "dipole layers between amorphous silica and largely crystalline hafnia", "design": {"dopant": "Sr", "codopant": "Li", "share": 25}, "added_cations_1e14_per_cm2": {"Li": 1.81, "Sr": 5.44}, "method": "Learned potentials made this structure. NEP89 quenched the two films, and PET-MAD relaxed them, and then, with every mass set to 25 u, melted the middle of the stack at 5000 K, held it at 3200 K for 4.5 ps, cooled it to 1400 K in 9 ps and then to 100 K, and relaxed it. r²SCAN at 500 eV (PAW, Γ point, dipole correction) then relaxed it for up to 12 steps, towards 0.12 eV/Å. Atoms tagged 0 stayed where the potentials put them, and those tagged 2 moved as one body. The undoped stacks' and crystalline oxides' values were calculated beforehand in the DFT code, with the same PAW files. A threshold shift is the vacuum step of a blank, which is the same stack with a layer of HfO₂, less this stack's.", "check_against_measurements": "This method missed its check: for six elements, differences between mean shifts were 0.32 V off, where 0.25 was allowed and predicting no change gives 0.44. That supports a large change's direction, and not its size. The other quantities are unchecked. No measured shift was compared for Li. Measured with Sr alone, in other stacks: the most negative of five caps of unknown dose (Kirsch et al., Applied Physics Letters, 2008), whose shifts were 0.25 to 0.6 V in size (Sivasubramani et al., VLSI Symposium 2007).", "limits": "There is no silicon channel, gate metal or fixed charge, and the layer was put at the interface by hand. The potentials have no explicit long-range electrostatics. PET-MAD's energies favour large dipoles more than r²SCAN's do, so it probably exaggerates differences between layers. The slab's free faces can set its gap. The melt's height is fixed by an assumed volume for each oxide, which the added thickness mostly repeats.", "note": "This is one small glass. Its step scatters from glass to glass by 0.6 to 1.2 V, depending on the layer, so only the mean of many is a prediction. A state's shares are as the DFT code divides it among the atoms, and another division would give other shares.", "zero_of_the_shifts": "The blank only adds HfO₂ to HfO₂, which should shift nothing, yet its vacuum step lies 0.26 ± 0.05 V from that of the stack with no layer, for an unknown cause. So the zero of these shifts is unsure by about that much, and those from the blank were mostly more negative than the measured ones.", "threshold_shift_of_all_cells_V": {"mean": -1.219, "standard_error": 0.075, "cells": 128, "mean_from_the_stack_with_no_layer": -0.954}, "r2SCAN": {"vacuum_step_hafnia_less_silica_eV": -0.151, "slab_gap_eV": 4.133, "highest_filled_state_shares": {"O": 0.95, "Si": 0.0, "Hf": 0.04, "Sr": 0.0, "Li": 0.0}, "lowest_empty_state_shares": {"O": 0.68, "Si": 0.3, "Hf": 0.01, "Sr": 0.01, "Li": 0.0}, "threshold_shift_V": -1.852, "largest_force_left_eV_per_angstrom": 0.105, "dopants": {"Li": {"effective_coordination_number": 2.69, "oxygen_bond_angstrom": 1.935, "share_of_its_oxygens_on_Si": 0.5, "share_of_its_oxygens_on_Hf": 0.5}, "Sr": {"effective_coordination_number": 5.75, "oxygen_bond_angstrom": 2.527, "share_of_its_oxygens_on_Si": 0.55, "share_of_its_oxygens_on_Hf": 0.58}}, "Si_O_Si_bridges": 43, "oxygens_on_one_Si": 10, "O_O_bonds": 0}, "structure_from_the_learned_potentials": {"cell_angstrom": [10.5, 10.5, 30.0], "elements": "O O Si O Si Si Si O O O O Si O O O O O O O Si O Si O Si O Si Si O O Si O Si O O O O O Si O O Si O Si Si O O Si O O O O Si Si O O O Si O Si O O O O O O O O Si O Si Si O Hf O O Hf O Hf O O Hf O Hf O O O O O Hf Hf O O Hf O O O O Hf O O Hf O O O O O O O Hf Hf O O O O Hf O Hf O Hf Hf O O Hf Hf Hf O O Hf O O Hf O Hf O O O O Hf O Hf O O O O Sr O Sr Sr O O Li O Sr O O Sr Li Sr O", "tags": "011100011011011010010101011011011011110001000101111110110001100010011101221111111222212112211211212112111122122121222221122211212222211122112121111111111111111", "positions_angstrom": [[1.367, 3.552, 9.521], [0.436, 5.05, 11.578], [6.799, 4.988, 10.051], [4.817, 3.684, 12.823], [2.68, 0.043, 7.726], [1.785, 3.06, 8.025], [7.221, 2.867, 6.41], [6.657, 10.414, 11.984], [8.811, 8.915, 11.37], [1.906, 1.447, 7.958], [7.668, 9.476, 14.296], [4.12, 7.975, 12.737], [5.672, 4.278, 9.113], [0.808, 0.257, 14.838], [4.206, 6.317, 12.996], [3.459, 10.0, 9.072], [0.531, 2.917, 15.235], [0.466, 3.497, 7.1], [2.461, 7.602, 9.052], [1.548, 1.694, 14.973], [6.526, 1.433, 6.009], [0.098, 7.198, 15.43], [8.234, 2.994, 7.762], [7.843, 10.158, 10.924], [9.153, 5.465, 7.032], [5.326, 5.232, 12.522], [9.181, 10.129, 14.777], [6.089, 9.77, 7.243], [8.812, 0.966, 10.972], [6.3, 9.848, 13.482], [8.081, 5.749, 9.35], [10.43, 8.996, 11.282], [0.314, 2.407, 11.758], [5.876, 3.805, 6.623], [2.572, 1.894, 13.653], [0.528, 7.624, 11.827], [5.75, 5.79, 11.05], [1.134, 3.658, 11.129], [10.291, 7.312, 8.345], [7.688, 7.738, 7.82], [4.943, 3.433, 7.933], [9.159, 0.826, 13.576], [8.811, 6.591, 8.153], [9.366, 3.856, 6.88], [3.839, 0.305, 6.578], [3.844, 8.366, 11.198], [5.399, 0.698, 6.975], [2.569, 3.744, 11.845], [6.704, 5.258, 13.429], [8.781, 3.544, 13.41], [3.026, 8.545, 13.704], [0.061, 6.269, 12.568], [8.129, 4.717, 12.643], [5.242, 8.067, 9.033], [7.606, 4.143, 11.187], [2.551, 1.65, 16.272], [3.756, 8.474, 9.604], [8.5, 3.417, 5.49], [6.584, 8.789, 8.41], [5.49, 0.386, 14.342], [0.712, 6.424, 14.055], [1.533, 9.385, 7.429], [3.312, 3.668, 7.723], [7.314, 9.8, 9.459], [9.774, 8.554, 14.884], [0.505, 9.265, 9.822], [5.182, 1.82, 8.165], [9.924, 1.136, 12.154], [8.935, 6.158, 12.689], [3.228, 3.357, 13.267], [1.046, 8.33, 8.608], [0.438, 10.307, 12.113], [8.477, 9.616, 22.975], [4.979, 0.552, 24.503], [1.577, 4.949, 16.878], [1.635, 5.561, 18.851], [1.612, 9.504, 20.851], [3.308, 3.581, 16.561], [8.503, 4.085, 20.812], [5.01, 8.024, 16.594], [10.379, 8.756, 20.295], [10.224, 5.484, 22.694], [1.472, 4.365, 22.979], [3.227, 0.228, 22.691], [3.225, 5.476, 22.685], [0.299, 7.035, 19.495], [10.227, 0.234, 22.683], [10.227, 4.51, 18.696], [10.114, 3.979, 16.647], [6.726, 6.952, 24.076], [1.474, 0.55, 24.504], [10.116, 2.189, 18.013], [5.193, 6.719, 17.981], [1.472, 2.993, 24.454], [5.008, 4.121, 20.959], [6.962, 2.22, 18.314], [4.971, 2.994, 24.458], [8.544, 0.829, 18.216], [3.224, 2.95, 22.497], [9.917, 9.842, 18.729], [6.61, 9.132, 20.206], [8.474, 5.804, 24.51], [4.592, 1.694, 20.102], [6.916, 10.044, 18.518], [1.733, 1.772, 20.21], [3.021, 3.826, 18.554], [10.225, 8.207, 22.497], [6.725, 8.205, 22.493], [6.773, 2.996, 20.28], [10.226, 6.954, 24.082], [4.976, 5.803, 24.499], [6.469, 4.543, 19.099], [10.227, 2.958, 22.496], [8.487, 9.183, 20.89], [3.226, 6.949, 24.072], [3.226, 8.202, 22.488], [10.227, 1.701, 24.077], [6.727, 0.233, 22.686], [6.727, 1.699, 24.081], [3.171, 0.225, 20.156], [1.499, 4.401, 20.69], [8.477, 0.551, 24.503], [1.476, 9.616, 22.975], [3.226, 1.699, 24.082], [10.268, 2.893, 20.048], [5.16, 2.707, 16.258], [8.475, 8.246, 24.449], [3.302, 3.232, 20.402], [4.975, 8.244, 24.447], [8.478, 2.992, 24.451], [4.975, 4.361, 22.978], [6.727, 5.48, 22.687], [8.476, 4.368, 22.981], [4.756, 9.511, 20.854], [6.992, 6.022, 17.183], [4.62, 5.146, 16.793], [1.478, 8.244, 24.448], [4.977, 9.615, 22.975], [3.229, 10.126, 18.377], [6.479, 3.963, 17.204], [1.478, 5.803, 24.505], [3.339, 6.626, 19.032], [6.721, 2.954, 22.5], [8.657, 1.633, 20.161], [1.202, 10.052, 17.152], [8.174, 3.617, 16.233], [3.118, 6.702, 15.34], [5.018, 0.112, 16.815], [6.313, 7.369, 19.563], [3.032, 4.232, 14.601], [3.581, 7.594, 20.717], [9.601, 6.077, 16.048], [7.005, 2.333, 14.348], [5.642, 8.371, 13.221], [8.837, 0.311, 16.199], [7.367, 7.117, 15.138], [1.857, 9.924, 13.467], [8.385, 6.035, 19.3], [1.252, 7.747, 16.368]]}, "structure_after_r2SCAN": {"cell_angstrom": [10.5, 10.5, 30.0], "elements": "O O Si O Si Si Si O O O O Si O O O O O O O Si O Si O Si O Si Si O O Si O Si O O O O O Si O O Si O Si Si O O Si O O O O Si Si O O O Si O Si O O O O O O O O Si O Si Si O Hf O O Hf O Hf O O Hf O Hf O O O O O Hf Hf O O Hf O O O O Hf O O Hf O O O O O O O Hf Hf O O O O Hf O Hf O Hf Hf O O Hf Hf Hf O O Hf O O Hf O Hf O O O O Hf O Hf O O O O Sr O Sr Sr O O Li O Sr O O Sr Li Sr O", "tags": "011100011011011010010101011011011011110001000101111110110001100010011101221111111222212112211211212112111122122121222221122211212222211122112121111111111111111", "positions_angstrom": [[1.367, 3.552, 9.521], [0.462, 4.996, 11.586], [6.814, 4.974, 10.053], [4.861, 3.652, 12.757], [2.68, 0.043, 7.726], [1.785, 3.06, 8.025], [7.221, 2.867, 6.41], [6.712, 10.385, 12.0], [8.831, 8.86, 11.345], [1.906, 1.447, 7.958], [7.801, 9.407, 14.261], [4.181, 7.96, 12.736], [5.672, 4.278, 9.113], [0.899, 0.224, 14.879], [4.268, 6.299, 12.986], [3.459, 10.0, 9.072], [0.614, 2.884, 15.217], [0.466, 3.497, 7.1], [2.461, 7.602, 9.052], [1.642, 1.668, 14.992], [6.526, 1.433, 6.009], [0.225, 7.16, 15.453], [8.234, 2.994, 7.762], [7.878, 10.125, 10.926], [9.153, 5.465, 7.032], [5.37, 5.196, 12.517], [9.294, 10.091, 14.805], [6.089, 9.77, 7.243], [8.879, 0.908, 10.972], [6.401, 9.808, 13.507], [8.081, 5.749, 9.35], [10.45, 8.944, 11.284], [0.387, 2.333, 11.73], [5.876, 3.805, 6.623], [2.647, 1.844, 13.65], [0.536, 7.558, 11.798], [5.797, 5.788, 11.054], [1.172, 3.616, 11.139], [10.291, 7.312, 8.345], [7.688, 7.738, 7.82], [4.943, 3.433, 7.933], [9.266, 0.785, 13.596], [8.811, 6.591, 8.153], [9.366, 3.856, 6.88], [3.839, 0.305, 6.578], [3.868, 8.357, 11.196], [5.399, 0.698, 6.975], [2.6, 3.71, 11.861], [6.749, 5.196, 13.42], [8.828, 3.448, 13.342], [3.085, 8.514, 13.71], [0.098, 6.213, 12.581], [8.154, 4.642, 12.629], [5.242, 8.067, 9.033], [7.635, 4.109, 11.155], [2.667, 1.64, 16.273], [3.756, 8.474, 9.604], [8.5, 3.417, 5.49], [6.584, 8.789, 8.41], [5.639, 0.35, 14.408], [0.779, 6.389, 14.049], [1.533, 9.385, 7.429], [3.312, 3.668, 7.723], [7.314, 9.8, 9.459], [9.891, 8.523, 14.951], [0.505, 9.265, 9.822], [5.182, 1.82, 8.165], [9.989, 1.082, 12.158], [8.975, 6.08, 12.727], [3.303, 3.306, 13.264], [1.046, 8.33, 8.608], [0.48, 10.233, 12.131], [8.701, 9.572, 23.005], [5.203, 0.508, 24.532], [1.755, 4.893, 16.895], [1.816, 5.536, 18.877], [1.839, 9.469, 20.876], [3.489, 3.538, 16.595], [8.722, 4.073, 20.837], [5.149, 8.03, 16.584], [10.6, 8.751, 20.314], [10.449, 5.44, 22.723], [1.697, 4.321, 23.009], [3.451, 0.184, 22.72], [3.45, 5.432, 22.714], [0.505, 7.045, 19.493], [10.451, 0.19, 22.712], [10.421, 4.51, 18.741], [10.302, 3.947, 16.706], [6.951, 6.908, 24.105], [1.699, 0.506, 24.533], [10.315, 2.196, 18.02], [5.341, 6.741, 17.976], [1.696, 2.948, 24.483], [5.225, 4.089, 20.984], [7.188, 2.239, 18.367], [5.196, 2.95, 24.487], [8.76, 0.826, 18.269], [3.449, 2.906, 22.527], [10.162, 9.856, 18.743], [6.817, 9.106, 20.256], [8.698, 5.76, 24.539], [4.783, 1.676, 20.105], [7.141, 10.057, 18.596], [1.935, 1.762, 20.25], [3.231, 3.82, 18.577], [10.45, 8.163, 22.526], [6.95, 8.161, 22.522], [6.983, 3.011, 20.313], [10.451, 6.91, 24.111], [5.2, 5.759, 24.528], [6.679, 4.564, 19.142], [10.451, 2.914, 22.525], [8.706, 9.123, 20.903], [3.451, 6.905, 24.102], [3.45, 8.158, 22.518], [10.452, 1.656, 24.107], [6.952, 0.189, 22.715], [6.951, 1.654, 24.11], [3.38, 0.206, 20.191], [1.711, 4.394, 20.717], [8.702, 0.507, 24.533], [1.7, 9.572, 23.004], [3.451, 1.655, 24.111], [10.486, 2.884, 20.101], [5.339, 2.674, 16.343], [8.7, 8.202, 24.478], [3.513, 3.216, 20.429], [5.2, 8.2, 24.476], [8.702, 2.948, 24.48], [5.2, 4.317, 23.008], [6.951, 5.436, 22.717], [8.701, 4.324, 23.01], [4.961, 9.494, 20.881], [7.133, 6.032, 17.188], [4.778, 5.142, 16.796], [1.702, 8.2, 24.477], [5.202, 9.571, 23.004], [3.44, 10.104, 18.411], [6.649, 3.982, 17.257], [1.702, 5.759, 24.534], [3.504, 6.634, 19.03], [6.945, 2.91, 22.53], [8.909, 1.601, 20.198], [1.453, 9.957, 17.157], [8.342, 3.65, 16.278], [3.267, 6.641, 15.343], [5.255, 0.106, 16.9], [6.488, 7.387, 19.534], [3.172, 4.161, 14.622], [3.755, 7.601, 20.73], [9.746, 6.056, 16.106], [7.28, 2.195, 14.551], [5.703, 8.353, 13.216], [8.876, 0.327, 16.188], [7.518, 7.039, 15.112], [1.93, 9.902, 13.474], [8.583, 6.051, 19.3], [1.417, 7.682, 16.358]]}, "run_times": ["melt and quench of 2 cells with the learned potential PET-MAD, 64 runs (159 atoms): 2,457 to 6,247 s each on 4 vCPUs (AMD EPYC, Intel Xeon).", "r²SCAN relaxation, 128 runs (159 atoms): 148 to 805 s each on 16 vCPUs (AMD EPYC, Intel Xeon).", "HSE06 single point, 4 runs (159 atoms): 485 to 818 s each on 16 vCPUs (AMD EPYC, Intel Xeon)."]}